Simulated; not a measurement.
{"formula": "Sr4P2O", "space_group": "I4/mmm", "property": "surface energy and band edges", "of": {"face": "(1 1 0)", "termination": "half a plane of Sr, with Sr2P2O at 1.69 Å beneath it as cut"}, "method": {"name": "r²SCAN+rVV10 on a slab, with HSE06 for the band edges that are marked so", "program": "dft", "known_error": "In our tests on ten faces, ionisation energies were on average 0.4 eV off in HSE06 and 0.8 in r²SCAN, and up to 1.1 and 1.7 too low (MgO), and seven faces' affinities 0.3 and 0.4 eV off on average, and up to 0.9 and 1.2; the surface energy is untested."}, "notes": ["The band edges are the crystal's own, and leave out the face's states in the gap.", "The cut leaves half of one plane on each side, and a face that ends in a whole plane can have very different values.", "The cut breaks 14.8 Sr–P (3.22 to 3.44 Å) and 3.7 Sr–O (2.39 Å) bonds per nm², for the two new faces together.", "The slab is bare and stoichiometric. A learned potential (PET-OMat) chose its cut and starting positions, from which r²SCAN+rVV10 relaxed it, with its middle held. A reconstruction may have been missed.", "The remaining notes are on the crystal's structure and ground state.", "The gap in r²SCAN+rVV10 is typically 20 to 30% too narrow, by our tests."], "caution": "Some of these results are doubtful; see the notes after them.", "structure": {"cell": {"a": 4.785, "c": 15.935}, "sites": [["Sr", "4c", 0, 0.5, 0], ["Sr", "4e", 0, 0, 0.1748], ["P", "4e", 0, 0, 0.3647], ["O", "2a", 0, 0, 0]], "relaxed_in": "r²SCAN+rVV10", "starting_structure": "a calculated one from the Materials Project", "slab": {"atoms": 42, "thickness_A": 20.3, "surface_cell": {"a": 6.77, "b": 8.66, "gamma": 113.0}}}, "values": {"surface_energy_J_per_m2": 0.73, "ionisation_energy_eV": 2.22, "electron_affinity_eV": 0.7, "ionisation_energy_hse06_eV": 2.35, "electron_affinity_hse06_eV": 0.44, "gap_at_face_eV": 1.18, "empty_surface_states_below_conduction_bottom_eV": 0.33, "tensile_surface_stress_averaged_over_directions_N_per_m": 0.5, "outer_atoms_move_out_from_slab_middle_A": {"Sr": -0.31}}, "ground_state": {"method": "r²SCAN+rVV10", "program": "dft", "energy_above_hull_meV_per_atom": 0, "magnetic_order": "none"}, "notes_on_the_results": {"notes": ["The lowest of the face's empty states lies only 1.03 eV under the vacuum level, and so may reach well outside the face."]}, "run_times": {"this_property": ["The learned potential PET-OMat, first guess at the structure, which DFT may not use (7 atoms): 9 s on 4 vCPUs (AMD EPYC).", "The learned potential PET-OMat, screening and relaxations of candidate slabs, 3 runs (at most 128 atoms): from 22 s (1 face) to 5.0 min (14 faces) on 16 vCPUs, summing to 6.2 min.", "r²SCAN+rVV10 single point, 7 runs (cell with vacuum): from 11 s (42 atoms, 3 k-points) to 51 s (70 atoms, 10 k-points) on 16 vCPUs (AMD EPYC), summing to 3.1 min.", "r²SCAN+rVV10 single point, 10 runs: from 7 s (7 atoms, 72 k-points) to 53 s (28 atoms, 9 k-points, cell with vacuum) on 4 vCPUs (AMD EPYC), summing to 3.3 min.", "r²SCAN+rVV10 relaxation in a fixed cell, 7 runs (cell with vacuum): from 10 s (21 atoms, 16 k-points, 2 steps) to 47 s (42 atoms, 9 k-points, 6 steps) on 16 vCPUs (AMD EPYC), summing to 3.7 min.", "r²SCAN+rVV10 relaxation in a fixed cell (14 atoms, 16 k-points, cell with vacuum, 5 steps): 22 s on 4 vCPUs (AMD EPYC).", "r²SCAN+rVV10 single point with band energies, 4 runs (cell with vacuum): from 14 s (21 atoms, 25 k-points, bands at 17 k-points) to 2.1 min (70 atoms, 10 k-points, bands at 18 k-points) on 16 vCPUs (AMD EPYC), summing to 4.8 min.", "r²SCAN+rVV10 single point with band energies (7 atoms, 75 k-points, bands at 1 k-point): 6 s on 4 vCPUs (AMD EPYC).", "HSE06 single point with band energies (7 atoms, 75 k-points, bands at 1 k-point): 11 s on 16 vCPUs (AMD EPYC).", "HSE06 single point, 4 runs (cell with vacuum): from 41 s (14 atoms, 9 k-points) to 8.9 min (42 atoms, 3 k-points) on 16 vCPUs (AMD EPYC), summing to 21 min.", "Together these used 11 vCPU-hours.", "These runs were for 4 cuts of its faces together."]}}